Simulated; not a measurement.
{"formula": "Y3Sc3IrTe2", "space_group": "P-62m", "property": "electric field gradients and quadrupole couplings", "method": {"name": "r²SCAN", "program": "dft", "known_error": "These runs use the DFT code's usual PAW data, as the ground state did."}, "notes": ["The gradients are for atoms at rest. Vzz is the tensor's principal value of largest size. A coupling is the size of eQVzz/h, for the isotope's tabulated quadrupole moment Q (Stone, IAEA, INDC(NDS)-0833, 2021).", "Spin–orbit coupling is left out, which can move the gradients at and beside Ir and Te. In our tests it moved some heavy elements' by next to nothing, and Bi's in Bi₂Se₃ by over half.", "The gradients are those of the magnetic state, whose order, uneven filling of the orbitals or slight distortion can give a site a gradient or an asymmetry that the structure's symmetry forbids. Where it makes a site's atoms differ, the largest is given. An NQR line leaves out the hyperfine field of that order, which would split it."], "caution": "Some of these results are doubtful; see the notes after them.", "structure": {"cell": {"a": 7.971, "c": 4.021}, "sites": [["Y", "3f", 0.3898, 0, 0], ["Sc", "3g", 0.7705, 0, 0.5], ["Ir", "1a", 0, 0, 0], ["Te", "2d", "1/3", "2/3", 0.5]], "relaxed_in": "r²SCAN", "starting_structure": "a calculated one from the Open Quantum Materials Database"}, "values": {"sites": {"Y": {"Vzz_1e21_V_per_m2": -6.0, "asymmetry": 0.73}, "Sc": {"Vzz_1e21_V_per_m2": -2.4, "asymmetry": 0.89, "isotope": "45Sc", "quadrupole_coupling_size_MHz": 12.8, "highest_NQR_line_MHz": 2.51}, "Ir": {"Vzz_1e21_V_per_m2": 17.2, "asymmetry": 0.0, "Vzz_axis": "along c", "isotope": "191Ir", "quadrupole_coupling_size_MHz": 340, "highest_NQR_line_MHz": 170}, "Te": {"Vzz_1e21_V_per_m2": -9.47, "asymmetry": 0.0}}}, "ground_state": {"method": "r²SCAN", "program": "dft", "energy_above_hull_meV_per_atom": 8, "magnetic_order": "ferromagnetic", "kind_of_order_is_decided_in_this_method": false}, "notes_on_the_results": {"notes": ["At Ir, a coarser mesh of k-points changes the gradient by 6%.", "By Löwdin's projections in the DFT code, Ir's d orbitals hold 8.09 electrons, and dxy + dx²−y² − (dxz + dyz)/2 − dz² is +0.03, with z along the axis of Vzz. These counts move charge from anions to cations, so they compare only between sites with like neighbours, and to about 0.03 electron. A positive imbalance makes Vzz more positive, but uneven p orbitals, which aren't counted, often outweigh it.", "The gradient at Ir is less sure than the known error says.", "At Y, Sc and Te, a coarser mesh of k-points may change the gradient by up to a quarter, or by 0.04 × 10²¹ V/m² where it is small.", "Where the asymmetry is near 1, Vzz's sign and axis say little.", "The remaining notes are on the crystal's structure and ground state.", "The magnetic order is undecided, since the lowest states are too close to rank with confidence. DFT often gives a metal weak moments that the real one lacks, so this one's may not be real."]}, "run_times": {"this_property": ["r²SCAN single point with electric field gradients (9 atoms, 2,420 k-points, spin-polarised): 2.0 min on 16 vCPUs (Intel Xeon).", "r²SCAN single point with electric field gradients on a coarser k-mesh as a check (9 atoms, 1,024 k-points, spin-polarised): 4.2 min on 4 vCPUs (Intel Xeon).", "r²SCAN single point (9 atoms, 588 k-points, spin-polarised): 45 s on 16 vCPUs (AMD EPYC).", "Together these used 61 vCPU-minutes."]}}